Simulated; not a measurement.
{"formula": "Rb2KScF6", "space_group": "Fm-3m", "property": "elastic stiffness", "method": {"name": "r²SCAN, from the stresses under strains of about 1% with the atoms relaxed, at 0 K", "program": "dft", "known_error": "In our tests of r²SCAN on semiconductors and insulators without moments, the bulk modulus was typically 6% from the measured one (167 crystals), and the shear modulus 4%, mostly too high (57)."}, "notes": ["The constants are the independent ones, in Voigt's notation.", "The first three moduli are a polycrystal's, as Hill's means of Reuss's and Voigt's bounds, and they give the sound speeds and the Debye temperature. The hydrostatic bulk modulus is a single crystal's, in the limit of zero pressure. The minimum conductivity is Cahill's estimate of what vibrations alone would carry in the same solid fully disordered, at high temperature, and isn't the crystal's.", "An elastically stable crystal can still have unstable vibrations.", "The remaining notes are on the crystal's structure and ground state.", "A real form can lie above another if it is made at high pressure or temperature. DFT can also misrank two forms, as r²SCAN puts rutile above anatase, and hcp Co above bcc.", "The gap of a halide in r²SCAN is typically 25 to 35% too narrow, by our tests."], "caution": "Some of these results are doubtful; see the notes after them.", "values": {"bulk_modulus_GPa": 39.4, "shear_modulus_GPa": 16.3, "young_modulus_GPa": 43.0, "poisson_ratio": 0.32, "elastically_stable": true, "elastic_constants_GPa": {"C11": 89.8, "C12": 14.3, "C44": 8.6}, "density_g_per_cm3": 3.34, "hydrostatic_bulk_modulus_GPa": 39.4, "bulk_modulus_bounds_GPa": [39.4, 39.4], "shear_modulus_bounds_GPa": [12.4, 20.3], "universal_anisotropy_index": 3.2, "bulk_over_shear_modulus": 2.41, "young_moduli_along_x_y_z_GPa": [85.9, 85.9, 85.9], "linear_compressibilities_along_x_y_z_per_TPa": [8.45, 8.45, 8.45], "longitudinal_sound_speed_km_per_s": 4.28, "transverse_sound_speed_km_per_s": 2.21, "mean_sound_speed_km_per_s": 2.48, "debye_temperature_K": 279, "minimum_lattice_thermal_conductivity_W_per_m_K": 0.7}, "structure": {"cell": {"a": 9.021}, "sites": [["Rb", "8c", 0.25, 0.25, 0.25], ["K", "4a", 0, 0, 0], ["Sc", "4b", 0.5, 0.5, 0.5], ["F", "24e", 0.2771, 0, 0]], "relaxed_in": "r²SCAN", "starting_structure": "a measured one from the Crystallography Open Database"}, "ground_state": {"method": "r²SCAN", "program": "dft", "energy_above_hull_meV_per_atom": 10, "magnetic_order": "none"}, "notes_on_the_results": {"notes": ["The crystal is so anisotropic that its polycrystal's shear modulus, and what follows from that, is only a rough guide.", "The remaining notes are on the crystal's structure and ground state.", "The crystal lies 10 meV per atom above another structure of this formula, a measured one (COD 4030834) in space group P2_1/c."]}, "run_times": {"this_property": ["r²SCAN relaxation in a fixed cell for the elastic constants (10 atoms, 5×5×5 k-mesh, 4 steps): 10 s on 16 vCPUs (AMD EPYC).", "r²SCAN relaxation in a fixed cell for the elastic constants, 2 runs (10 atoms, 5×5×5 k-mesh): 6 s (2 steps) and 18 s (4 steps) on 4 vCPUs (Intel Xeon).", "Together these used 4.3 vCPU-minutes."]}}